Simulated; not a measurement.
{"formula": "Li2CrTi2S6", "space_group": "C2/m", "property": "magnetocrystalline anisotropy and orbital moments", "method": {"name": "r²SCAN with spin–orbit coupling, by second variation with a local stand-in for r²SCAN's exchange–correlation kernel in the spins' response", "program": "dft", "known_error": "Our tests hardly cover such a crystal, and so don't give its error."}, "notes": ["These values belong to the calculated collinear order, which may well not be the real one, and another order would have others.", "Orbital moments are means over a site's atoms, within atomic spheres, in second variation, and positive where parallel to the atom's spin.", "The finest k-mesh has 432 points, with 208 empty bands and a smearing of 0.05 eV.", "The anisotropy is for 0 K, and includes the dipolar energy. We haven't tested the orbital moments against measurements.", "The remaining notes are on the crystal's structure and ground state.", "r²SCAN can choose the wrong magnetic order, or give one to a crystal that really has none."], "caution": "Some of these results are doubtful; see the notes after them.", "values": {"anisotropy_constant_MJ_per_m3": 0.0099, "anisotropy_energy_meV_per_magnetic_atom": 0.012, "easy_axis": "[−0.31 0 1]", "hard_axis": "[201]", "direction_is_clear_of_the_known_error": false, "orbital_moments_μB": {"spins along [−0.31 0 1]": {"Cr": -0.02, "Ti": -0.005}, "spins along b": {"Cr": -0.017, "Ti": -0.008}}}, "structure": {"cell": {"a": 5.992, "b": 10.457, "c": 6.404, "beta": 107.01}, "sites": [["Li", "4g", 0, 0.1731, 0], ["Cr", "2c", 0, 0, 0.5], ["Ti", "4h", 0, 0.3455, 0.5], ["S", "4i", 0.2489, 0, 0.2626], ["S", "8j", 0.2335, 0.1663, 0.7223]], "relaxed_in": "r²SCAN", "starting_structure": "a calculated one from the Alexandria database"}, "ground_state": {"method": "r²SCAN", "program": "dft", "energy_above_hull_meV_per_atom": 20, "magnetic_order": "antiferromagnetic"}, "notes_on_the_results": {"notes": ["In the calculated order, spins are parallel out to 5.99 Å, and opposed in all of the Cr–Cr pairs at 6.03 Å and in all at 6.40 Å. The real crystal's pattern can be another.", "These values may be far off, even in sign, since it is an insulator whose Ti has 0 of one spin's d orbitals, and none of the other's, over 80% full.", "Spin–orbit coupling is added to the collinear state by second variation. In r²SCAN the spin moments within atomic spheres are Cr ±2.70, Ti ±0.37 μB. The magnetic atoms are taken to be those of Cr. Without spin–orbit coupling, and on a rough k-mesh, the gap is about 0.3 eV.", "The easiest direction comes out as [−0.31 0 1]. Spins along b cost 0.0119 meV per magnetic atom more, and along [201], the hardest, 0.0485. The barrier between the first two is K = 0.0099 MJ/m³, to within about 0.0002 from the k-points and their smearing. K is less than semilocal functionals usually miss by in an insulator, so which direction is easier isn't settled.", "In meV per magnetic atom, the energy along b less that along [−0.31 0 1] is made of +0.0163 from spin–orbit coupling in second variation and −0.0044 from the dipolar fields of every atom's moment, an anion's too (without a sample's shape). Half the change in each element's spin–orbit energy is Li +0.0000, Cr +0.0182, Ti −0.0026, S +0.0009. That splits what two elements cause together equally between them, and would add up to the first part if second order were exact.", "The DFT code's own check of how the spins respond is poor here, so second variation may be far off a self-consistent result.", "The remaining notes are on the crystal's structure and ground state.", "Calculated moments can open a gap as narrow as this crystal's in one that is really a metal, as r²SCAN's do in TaSe₂, though a real gap may also be wider."]}, "run_times": {"this_property": ["r²SCAN single point with force-theorem magnetic anisotropy, 2 runs (22 atoms, 54 k-points, spin-polarised): 93 s and 5.2 min (432-point k-mesh for the non-self-consistent bands) on 16 vCPUs (Intel Xeon).", "pymatgen, Ewald sums of magnetic dipoles: 1 s on 4 vCPUs (Intel Xeon).", "Together these used 1.8 vCPU-hours."]}}